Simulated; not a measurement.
{"formula": "Sr2Ca3As4", "space_group": "P2_1/c", "property": "refractive index and optical absorption", "method": {"name": "r²SCAN+rVV10 by independent particles, moved to HSE06's gap, without excitons, local fields, phonons or spin–orbit coupling", "program": "dft", "known_error": "In our tests on 54 crystals with direct gaps over 1.2 eV, it missed the refractive index measured below the gap by 3% on average, while Abbe numbers were about a quarter too high, and absorption near the edge was often only half the measured."}, "notes": ["Local fields, which are strong in a molecule or a molecular ion, would lower the index most along its bonds, and can halve the birefringence.", "The onsets share the error of HSE06's gap. In our tests on 150 semiconductors to which it gave 1 to 4 eV, HSE06 missed the measured gap by 0.3 eV on average, and was up to about 1 eV too narrow in ionic ones.", "Coordinates of k are in the reciprocal axes of the conventional cell."], "caution": "Some of these results are doubtful; see the notes after them.", "values": {"refractive_index_at_long_wavelengths": 2.93, "electronic_permittivity": 8.57, "refractive_index_at_589_nm": 3.19, "refractive_index_at_589_nm_by_polarisation": {"at 49° from c": 3.09, "along b": 3.23, "at 26° from a": 3.26}, "birefringence_at_long_wavelengths": 0.114, "birefringence_at_589_nm": 0.175, "abbe_number": null, "onset_of_direct_absorption_at_1_per_μm_eV": 1.27, "onset_above_band_gap_eV": 0.23, "onset_of_direct_absorption_at_10_per_μm_eV": 2.55, "direct_absorption_at_589_nm_per_μm": 4.1, "efficiency_of_an_ideal_solar_cell_0.5_μm_thick_by_direct_absorption_percent": 25.8}, "structure": {"cell": {"a": 8.422, "b": 7.887, "c": 7.839, "beta": 113.66}, "sites": [["Sr", "4e", 0.3115, 0.1815, 0.451], ["Ca", "2a", 0, 0, 0], ["Ca", "4e", 0.2819, 0.6516, 0.2846], ["As", "4e", 0.0042, 0.1145, 0.6151], ["As", "4e", 0.3969, 0.5381, 0.6763]], "relaxed_in": "r²SCAN+rVV10", "starting_structure": "a guess, made by putting other elements into another crystal's structure, and relaxing or resizing it with learned potentials"}, "ground_state": {"method": "r²SCAN+rVV10", "program": "dft", "energy_above_hull_meV_per_atom": 0, "magnetic_order": "none"}, "notes_on_the_results": {"notes": ["Every transition is moved up by 0.36 eV, which makes the least direct gap 1.16 eV, as in HSE06. The band gap in HSE06 is 1.03 eV, and without phonons nothing is absorbed between the two.", "The transition across r²SCAN+rVV10's least direct gap, at a point near k = (0.01, 0.03, 0.43), is weak: its Kane energy 2|p|²/m is 0.02 eV, as a mean over polarisations. The first transition at that point whose mean Kane energy is 1 eV or more lies 1.43 eV higher.", "Some polarisation reaches 1 per μm at 1.20 eV, and at 1.28 eV all of them do, a spread of 0.08 eV. The first polarisation lies at 30° from c and the last at 34° from a, 70° apart.", "Up to 8 eV, the mean ε₂, smoothed, has peaks of 1.7 at 1.6 eV and 15 at 3.8 eV.", "Light of 589 nm lies above the direct gap, so the index there is the real part of a complex one, which we haven't tested and which can change fast with the wavelength. The mean index rises by 0.7461 from 656 to 486 nm, for an Abbe number of 2.9, which doesn't count, since the crystal absorbs at or near those wavelengths.", "Sunlight (AM1.5G) offers 46.5 mA/cm² above the band gap of 1.03 eV, of which a film 500 nm thick on a mirror, with no reflection at its front, absorbs 38.0 by direct transitions. With only the radiative loss of a perfect absorber with that gap, a film's efficiency would be 25.8%.", "The remaining notes are on the crystal's structure and ground state.", "At its size, the gap in r²SCAN+rVV10 is typically 20 to 40% too narrow, by our tests, and can be under half the real one."]}, "run_times": {"this_property": ["HSE06 single point with band energies (18 atoms, 36 k-points, bands at 12 k-points): 60 s on 32 vCPUs (AMD EPYC).", "r²SCAN+rVV10 single point with independent-particle optics, 2 runs (18 atoms, 72 k-points): 23 s (1 k-point for the optics, 78 empty bands) and 29 min (136 empty bands) on 16 vCPUs.", "Together these used 8.4 vCPU-hours."]}}